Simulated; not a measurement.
{"series": "on hydroxylated α-Al₂O₃(0001), with 15.3 bridging OH per nm²: RuL₂ binds at O–H and loses L as HL", "what_changes": "the ligand L", "about": "These values are gathered from the members' own records, and the series may have further members that aren't given here. A pair of members is compared in the methods that have both. The methods disagree on it if two put it in opposite orders, each by more than any stated margin, and it's otherwise too close to tell if one is within that margin. Signs are counted likewise. A percentage is null where the mean size is within the margin. Agreement between methods doesn't show that they're right.", "quantities": [{"quantity": "the barrier from the lowest earlier minimum on the surface to the saddle, in eV", "methods_and_checks": ["Plane-wave PAW DFT on slabs in the DFT code, with no zero-point terms. A learned potential proposed the structures, r²SCAN+rVV10 converged them, and any other method is a single point on those. This sort of step missed our check against measurements. Against 4 measured apparent activation energies, of silanes with silica's OH and of water with Al–CH₃, with zero-point terms added, r²SCAN+rVV10 was off by 0.27 eV on average (31% of their mean size), and too low in 2. On the same structures the error was 0.26 eV (30%) in HSE06-D3(BJ), 0.28 eV (33%) in rev-vdW-DF2, 0.48 eV (56%) in RPBE. Of 5 differences over 0.3 eV between those cases, r²SCAN+rVV10 had the right sign in 3, and was off by 0.45 eV (55%) on average. One reference was measured in supercritical CO₂, and one is our slope through two measured rates. No barrier of a metal precursor, or on a nitride, was checked. As a rough test of energies, one molecule's ligand exchanges in r²SCAN+rVV10 released this share of a whole cycle's measured heat, which includes the film's condensation: 72% for Al₂O₃. RPBE has no dispersion term, so can put a state that dispersion binds, as it does a large adsorbed molecule, far too high. The methods' agreement is therefore also counted without it."], "members": [{"member": "Cp", "note": "Its own record lists a doubt.", "r²SCAN+rVV10": 3.49, "HSE06-D3(BJ)": 3.77, "rev-vdW-DF2": 3.34, "RPBE": 3.89, "ωB97M-V": 3.78}, {"member": "EtCp", "note": "Its own record lists a doubt.", "r²SCAN+rVV10": 3.65, "HSE06-D3(BJ)": 3.91, "rev-vdW-DF2": 3.5, "RPBE": 3.89}], "agreement": {"margin": 0.03, "all methods but RPBE": {"on_each_member's_sign": {"agree": 2, "disagree": 0}, "on_each_pair's_order": {"agree": 1, "disagree": 0}}, "all methods": {"on_each_member's_sign": {"agree": 2, "disagree": 0}, "on_each_pair's_order": {"agree": 0, "disagree": 0, "too_close_to_tell": 1}}, "HSE06-D3(BJ) against r²SCAN+rVV10": {"on_each_member's_sign": {"agree": 2, "disagree": 0}, "on_each_pair's_order": {"agree": 1, "disagree": 0}, "mean_difference": 0.27, "mean_absolute_difference_as_percent_of_the_mean_size": 7.6, "mean_absolute_difference_in_changes_between_members_as_percent_of_their_mean_size": 12.5}, "rev-vdW-DF2 against r²SCAN+rVV10": {"on_each_member's_sign": {"agree": 2, "disagree": 0}, "on_each_pair's_order": {"agree": 1, "disagree": 0}, "mean_difference": -0.15, "mean_absolute_difference_as_percent_of_the_mean_size": 4.2, "mean_absolute_difference_in_changes_between_members_as_percent_of_their_mean_size": 0.0}, "RPBE against r²SCAN+rVV10": {"on_each_member's_sign": {"agree": 2, "disagree": 0}, "on_each_pair's_order": {"agree": 0, "disagree": 0, "too_close_to_tell": 1}, "mean_difference": 0.32, "mean_absolute_difference_as_percent_of_the_mean_size": 9.0, "mean_absolute_difference_in_changes_between_members_as_percent_of_their_mean_size": 100.0}}}, {"quantity": "the largest rise on the whole way from the reactants to the products, any desorption included, in eV", "methods_and_checks": ["Plane-wave PAW DFT on slabs in the DFT code, with no zero-point terms. A learned potential proposed the structures, r²SCAN+rVV10 converged them, and any other method is a single point on those. This sort of step missed our check against measurements. Against 4 measured apparent activation energies, of silanes with silica's OH and of water with Al–CH₃, with zero-point terms added, r²SCAN+rVV10 was off by 0.27 eV on average (31% of their mean size), and too low in 2. On the same structures the error was 0.26 eV (30%) in HSE06-D3(BJ), 0.28 eV (33%) in rev-vdW-DF2, 0.48 eV (56%) in RPBE. Of 5 differences over 0.3 eV between those cases, r²SCAN+rVV10 had the right sign in 3, and was off by 0.45 eV (55%) on average. One reference was measured in supercritical CO₂, and one is our slope through two measured rates. No barrier of a metal precursor, or on a nitride, was checked. As a rough test of energies, one molecule's ligand exchanges in r²SCAN+rVV10 released this share of a whole cycle's measured heat, which includes the film's condensation: 72% for Al₂O₃. RPBE has no dispersion term, so can put a state that dispersion binds, as it does a large adsorbed molecule, far too high. The methods' agreement is therefore also counted without it."], "members": [{"member": "Cp", "note": "Its own record lists a doubt.", "r²SCAN+rVV10": 3.49, "HSE06-D3(BJ)": 3.77, "rev-vdW-DF2": 3.34, "RPBE": 4.15, "ωB97M-V": 3.78}, {"member": "EtCp", "note": "Its own record lists a doubt.", "r²SCAN+rVV10": 3.65, "HSE06-D3(BJ)": 3.91, "rev-vdW-DF2": 3.5, "RPBE": 4.35}], "agreement": {"margin": 0.03, "all methods but RPBE": {"on_each_member's_sign": {"agree": 2, "disagree": 0}, "on_each_pair's_order": {"agree": 1, "disagree": 0}}, "all methods": {"on_each_member's_sign": {"agree": 2, "disagree": 0}, "on_each_pair's_order": {"agree": 1, "disagree": 0}}, "HSE06-D3(BJ) against r²SCAN+rVV10": {"on_each_member's_sign": {"agree": 2, "disagree": 0}, "on_each_pair's_order": {"agree": 1, "disagree": 0}, "mean_difference": 0.27, "mean_absolute_difference_as_percent_of_the_mean_size": 7.6, "mean_absolute_difference_in_changes_between_members_as_percent_of_their_mean_size": 12.5}, "rev-vdW-DF2 against r²SCAN+rVV10": {"on_each_member's_sign": {"agree": 2, "disagree": 0}, "on_each_pair's_order": {"agree": 1, "disagree": 0}, "mean_difference": -0.15, "mean_absolute_difference_as_percent_of_the_mean_size": 4.2, "mean_absolute_difference_in_changes_between_members_as_percent_of_their_mean_size": 0.0}, "RPBE against r²SCAN+rVV10": {"on_each_member's_sign": {"agree": 2, "disagree": 0}, "on_each_pair's_order": {"agree": 1, "disagree": 0}, "mean_difference": 0.68, "mean_absolute_difference_as_percent_of_the_mean_size": 19.0, "mean_absolute_difference_in_changes_between_members_as_percent_of_their_mean_size": 25.0}}}, {"quantity": "the saddle's energy from the gas, in eV", "methods_and_checks": ["Plane-wave PAW DFT on slabs in the DFT code, with no zero-point terms. A learned potential proposed the structures, r²SCAN+rVV10 converged them, and any other method is a single point on those. This sort of step missed our check against measurements. Against 4 measured apparent activation energies, of silanes with silica's OH and of water with Al–CH₃, with zero-point terms added, r²SCAN+rVV10 was off by 0.27 eV on average (31% of their mean size), and too low in 2. On the same structures the error was 0.26 eV (30%) in HSE06-D3(BJ), 0.28 eV (33%) in rev-vdW-DF2, 0.48 eV (56%) in RPBE. Of 5 differences over 0.3 eV between those cases, r²SCAN+rVV10 had the right sign in 3, and was off by 0.45 eV (55%) on average. One reference was measured in supercritical CO₂, and one is our slope through two measured rates. No barrier of a metal precursor, or on a nitride, was checked. As a rough test of energies, one molecule's ligand exchanges in r²SCAN+rVV10 released this share of a whole cycle's measured heat, which includes the film's condensation: 72% for Al₂O₃. RPBE has no dispersion term, so can put a state that dispersion binds, as it does a large adsorbed molecule, far too high. The methods' agreement is therefore also counted without it."], "members": [{"member": "Cp", "note": "Its own record lists a doubt.", "r²SCAN+rVV10": 2.66, "HSE06-D3(BJ)": 2.84, "rev-vdW-DF2": 2.64, "RPBE": 4.15, "ωB97M-V": 2.9}, {"member": "EtCp", "note": "Its own record lists a doubt.", "r²SCAN+rVV10": 2.59, "HSE06-D3(BJ)": 2.74, "rev-vdW-DF2": 2.61, "RPBE": 4.35}], "agreement": {"margin": 0.03, "all methods but RPBE": {"on_each_member's_sign": {"agree": 2, "disagree": 0}, "on_each_pair's_order": {"agree": 0, "disagree": 0, "too_close_to_tell": 1}}, "all methods": {"on_each_member's_sign": {"agree": 2, "disagree": 0}, "on_each_pair's_order": {"agree": 0, "disagree": 1}}, "HSE06-D3(BJ) against r²SCAN+rVV10": {"on_each_member's_sign": {"agree": 2, "disagree": 0}, "on_each_pair's_order": {"agree": 1, "disagree": 0}, "mean_difference": 0.165, "mean_absolute_difference_as_percent_of_the_mean_size": 6.3, "mean_absolute_difference_in_changes_between_members_as_percent_of_their_mean_size": 42.9}, "rev-vdW-DF2 against r²SCAN+rVV10": {"on_each_member's_sign": {"agree": 2, "disagree": 0}, "on_each_pair's_order": {"agree": 0, "disagree": 0, "too_close_to_tell": 1}, "mean_difference": 0.0, "mean_absolute_difference_as_percent_of_the_mean_size": 0.8, "mean_absolute_difference_in_changes_between_members_as_percent_of_their_mean_size": 57.1}, "RPBE against r²SCAN+rVV10": {"on_each_member's_sign": {"agree": 2, "disagree": 0}, "on_each_pair's_order": {"agree": 0, "disagree": 1}, "mean_difference": 1.62, "mean_absolute_difference_as_percent_of_the_mean_size": 61.9, "mean_absolute_difference_in_changes_between_members_as_percent_of_their_mean_size": 385.7}}}, {"quantity": "the adsorption energy, in eV", "methods_and_checks": ["Plane-wave PAW DFT on slabs in the DFT code, with no zero-point terms. A learned potential proposed the structures, r²SCAN+rVV10 converged them, and any other method is a single point on those. This sort of step missed our check against measurements. Against 4 measured apparent activation energies, of silanes with silica's OH and of water with Al–CH₃, with zero-point terms added, r²SCAN+rVV10 was off by 0.27 eV on average (31% of their mean size), and too low in 2. On the same structures the error was 0.26 eV (30%) in HSE06-D3(BJ), 0.28 eV (33%) in rev-vdW-DF2, 0.48 eV (56%) in RPBE. Of 5 differences over 0.3 eV between those cases, r²SCAN+rVV10 had the right sign in 3, and was off by 0.45 eV (55%) on average. One reference was measured in supercritical CO₂, and one is our slope through two measured rates. No barrier of a metal precursor, or on a nitride, was checked. As a rough test of energies, one molecule's ligand exchanges in r²SCAN+rVV10 released this share of a whole cycle's measured heat, which includes the film's condensation: 72% for Al₂O₃. RPBE has no dispersion term, so can put a state that dispersion binds, as it does a large adsorbed molecule, far too high. The methods' agreement is therefore also counted without it."], "members": [{"member": "Cp", "note": "Its own record lists a doubt.", "r²SCAN+rVV10": -0.83, "HSE06-D3(BJ)": -0.93, "rev-vdW-DF2": -0.69, "RPBE": 0.26, "ωB97M-V": -0.88}, {"member": "EtCp", "note": "Its own record lists a doubt.", "r²SCAN+rVV10": -1.06, "HSE06-D3(BJ)": -1.17, "rev-vdW-DF2": -0.89, "RPBE": 0.46}], "agreement": {"margin": 0.03, "all methods but RPBE": {"on_each_member's_sign": {"agree": 2, "disagree": 0}, "on_each_pair's_order": {"agree": 1, "disagree": 0}}, "all methods": {"on_each_member's_sign": {"agree": 0, "disagree": 2}, "on_each_pair's_order": {"agree": 0, "disagree": 1}}, "HSE06-D3(BJ) against r²SCAN+rVV10": {"on_each_member's_sign": {"agree": 2, "disagree": 0}, "on_each_pair's_order": {"agree": 1, "disagree": 0}, "mean_difference": -0.105, "mean_absolute_difference_as_percent_of_the_mean_size": 11.1, "mean_absolute_difference_in_changes_between_members_as_percent_of_their_mean_size": 4.3}, "rev-vdW-DF2 against r²SCAN+rVV10": {"on_each_member's_sign": {"agree": 2, "disagree": 0}, "on_each_pair's_order": {"agree": 1, "disagree": 0}, "mean_difference": 0.155, "mean_absolute_difference_as_percent_of_the_mean_size": 16.4, "mean_absolute_difference_in_changes_between_members_as_percent_of_their_mean_size": 13.0}, "RPBE against r²SCAN+rVV10": {"on_each_member's_sign": {"agree": 0, "disagree": 2}, "on_each_pair's_order": {"agree": 0, "disagree": 1}, "mean_difference": 1.3, "mean_absolute_difference_as_percent_of_the_mean_size": 138.1, "mean_absolute_difference_in_changes_between_members_as_percent_of_their_mean_size": 187.0}}}, {"quantity": "the reaction energy, in eV", "methods_and_checks": ["Plane-wave PAW DFT on slabs in the DFT code, with no zero-point terms. A learned potential proposed the structures, r²SCAN+rVV10 converged them, and any other method is a single point on those. This sort of step missed our check against measurements. Against 4 measured apparent activation energies, of silanes with silica's OH and of water with Al–CH₃, with zero-point terms added, r²SCAN+rVV10 was off by 0.27 eV on average (31% of their mean size), and too low in 2. On the same structures the error was 0.26 eV (30%) in HSE06-D3(BJ), 0.28 eV (33%) in rev-vdW-DF2, 0.48 eV (56%) in RPBE. Of 5 differences over 0.3 eV between those cases, r²SCAN+rVV10 had the right sign in 3, and was off by 0.45 eV (55%) on average. One reference was measured in supercritical CO₂, and one is our slope through two measured rates. No barrier of a metal precursor, or on a nitride, was checked. As a rough test of energies, one molecule's ligand exchanges in r²SCAN+rVV10 released this share of a whole cycle's measured heat, which includes the film's condensation: 72% for Al₂O₃. RPBE has no dispersion term, so can put a state that dispersion binds, as it does a large adsorbed molecule, far too high. The methods' agreement is therefore also counted without it."], "members": [{"member": "Cp", "note": "Its own record lists a doubt.", "r²SCAN+rVV10": 1.45, "HSE06-D3(BJ)": 1.44, "rev-vdW-DF2": 1.45, "RPBE": 1.94, "ωB97M-V": 1.48}, {"member": "EtCp", "note": "Its own record lists a doubt. In RPBE another of its products lies lower.", "r²SCAN+rVV10": 1.32, "HSE06-D3(BJ)": 1.27, "rev-vdW-DF2": 1.36, "RPBE": 1.92}], "agreement": {"margin": 0.03, "all methods but RPBE": {"on_each_member's_sign": {"agree": 2, "disagree": 0}, "on_each_pair's_order": {"agree": 1, "disagree": 0}}, "all methods": {"on_each_member's_sign": {"agree": 2, "disagree": 0}, "on_each_pair's_order": {"agree": 0, "disagree": 0, "too_close_to_tell": 1}}, "HSE06-D3(BJ) against r²SCAN+rVV10": {"on_each_member's_sign": {"agree": 2, "disagree": 0}, "on_each_pair's_order": {"agree": 1, "disagree": 0}, "mean_difference": -0.03, "mean_absolute_difference_as_percent_of_the_mean_size": 2.2, "mean_absolute_difference_in_changes_between_members_as_percent_of_their_mean_size": 30.8}, "rev-vdW-DF2 against r²SCAN+rVV10": {"on_each_member's_sign": {"agree": 2, "disagree": 0}, "on_each_pair's_order": {"agree": 1, "disagree": 0}, "mean_difference": 0.02, "mean_absolute_difference_as_percent_of_the_mean_size": 1.4, "mean_absolute_difference_in_changes_between_members_as_percent_of_their_mean_size": 30.8}, "RPBE against r²SCAN+rVV10": {"on_each_member's_sign": {"agree": 2, "disagree": 0}, "on_each_pair's_order": {"agree": 0, "disagree": 0, "too_close_to_tell": 1}, "mean_difference": 0.545, "mean_absolute_difference_as_percent_of_the_mean_size": 39.4, "mean_absolute_difference_in_changes_between_members_as_percent_of_their_mean_size": 84.6}}}]}